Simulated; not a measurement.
{"formula": "FeNi", "space_group": "P6_3/mmc", "property": "plasma frequency and Fermi velocity", "method": {"name": "r²SCAN", "program": "The DFT code and BoltzTraP2 26.3.1", "known_error": "In our tests on 28 metals, its plasma frequencies missed the measured ones by 13% in the median and were mostly too high, most of all in the magnets Fe and FeSn, at 1.7 and 2.6 times the measured."}, "notes": ["BoltzTraP2 interpolated the bands from 350 irreducible k-points. The sums over the Fermi surface are at 300 K, without spin–orbit coupling. The plasma frequency is Drude's, unscreened. All electrons are taken to have one mean free path λ, which isn't calculated. Correlations that make electrons heavier are left out.", "These are the figures of the magnetic order that is given, and can change much with that order.", "The remaining notes are on the crystal's structure and ground state.", "r²SCAN puts the magnetic metals Cr, Fe and Co too low in energy beside many of their compounds, so one that has been made can seem unstable, most of all where that element is among its competing phases.", "r²SCAN can give a metal moments that are too large, or that the real one lacks, and can choose the wrong order."], "caution": "The crystal's structure or ground state is in some doubt; see the notes after the results.", "values": {"plasma_frequency_eV": 6.8, "rms_fermi_velocity_1e5_m_per_s": 4.62, "resistivity_times_mean_free_path_1e-16_ohm_m2": 6.41, "lowest_plasma_frequency_eV": 6.49, "highest_plasma_frequency_eV": 6.94, "resistivity_times_mean_free_path_along_best_axis_1e-16_ohm_m2": 5.96, "resistivity_times_mean_free_path_along_worst_axis_1e-16_ohm_m2": 7.54, "spin_polarisation_of_current_percent": 50}, "structure": {"cell": {"a": 2.515, "c": 8.183}, "sites": [["Fe", "2a", 0, 0, 0], ["Ni", "2c", "1/3", "2/3", 0.25]], "relaxed_in": "r²SCAN", "starting_structure": "a calculated one from the Alexandria database"}, "ground_state": {"method": "r²SCAN", "program": "dft", "energy_above_hull_meV_per_atom": 116, "magnetic_order": "ferromagnetic"}, "notes_on_the_results": {"notes": ["The plasma frequency is 6.94 eV in the ab plane and 6.49 along c, with a root mean square of 6.80.", "The resistivity times λ is 5.96 × 10⁻¹⁶ Ω m² in the ab plane and 7.54 along c, with a harmonic mean of 6.41.", "The mean plasma frequency is 5.89 eV for the majority spin and 3.40 eV for the minority spin, which add in squares. In these sums the two spins have 0.14 and 0.79 states per eV and atom, with root-mean-square velocities of 10.4 and 2.50 × 10⁵ m/s. With one relaxation time, the current's spin polarisation is 50%, in favour of the majority spin.", "The remaining notes are on the crystal's structure and ground state.", "The crystal lies 116 meV per atom above another structure of this formula, a measured one (COD 9010017) in space group P4/mmm."]}, "run_times": {"this_property": ["r²SCAN single point with band energies (4 atoms, 5,408 k-points, bands at 148 k-points, spin-polarised): 44 s on 4 vCPUs (Intel Xeon).", "r²SCAN single point with band energies, 2 runs (4 atoms, 5,408 k-points, spin-polarised): 13 s (bands at 350 k-points) and 13 s (bands at 320 k-points) on 16 vCPUs (Intel Xeon).", "BoltzTraP2, band interpolation and Boltzmann transport, 2 runs (4 atoms, 11 bands): 18 s (148 irreducible k-points) and 23 s (350 irreducible k-points) on 4 vCPUs (Intel Xeon).", "Together these used 13 vCPU-minutes."]}}